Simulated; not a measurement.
{"formula": "Fr2LiCeCl6", "space_group": "Fm-3m", "property": "relaxed structure and formation energy", "method": {"name": "r²SCAN+U (U = 1 eV on Ce)", "program": "dft", "known_error": "On oxides and halides of Ce and uranium in our tests, it missed measured formation enthalpies by 0.04 eV per atom on average."}, "notes": ["A learned potential took the relaxation's first steps, and DFT finished it. No distortion of lower symmetry was looked for, except any that an order of spins or orbitals brings, so the crystal may be unstable against one.", "The values with spin–orbit coupling rest on a further run, with no atom moved and the spins started along c. All the others leave it out.", "The hull is built from a list of measured and predicted phases of these elements, in the same method. Most of those were relaxed by a learned potential and then loosely by DFT, which in a few left the potential's cell as it was.", "The energies of the metals with a U, and of O₂, F₂ and Cl₂, each have a shift that is fitted to measured formation enthalpies.", "The formation energy is relative to bcc Fr (a calculated form, as the solid has never been made), bcc Li, Ce's fitted energy and Cl₂'s fitted energy.", "Our list of phases has no other structure of this formula, so none was compared.", "Nearly all the compounds of Fr from which the hull is built are copies of like elements' compounds, so a missing competing phase is likelier than usual.", "Francium has no stable isotope, so this crystal is radioactive.", "The electrons with a U may settle in several states, and this is the lowest that a search found in this cell. The moment on Ce is the spin alone, without the orbital moment, which opposes the spin and is usually larger.", "The formation energy isn't corrected for spin–orbit coupling.", "In our tests on UO₂, CeO₂ and CeF₃, the gap in r²SCAN+U was about 1 to 3 eV too narrow (against the measured gaps in Chen and Kaltsoyannis, J. Phys. Chem. C 126, 11426, 2022; Lukens et al., Chemical Science, 2023; and Itoh et al., Journal of Luminescence, 2009).", "r²SCAN+U can choose the wrong magnetic order, or give one to a crystal that really has none."], "caution": "Some of these results are doubtful; see the notes after them.", "values": {"formation_energy_eV_per_atom": -2.421, "energy_above_hull_meV_per_atom": 0, "band_gap_eV": 2.15, "gap_is_direct": true, "least_direct_gap_eV": 2.15, "density_g_per_cm3": 4.31, "volume_Å3_per_atom": 31.08, "magnetic_order": "ferromagnetic", "kind_of_order_is_decided_in_this_method": false, "net_moment_μB_per_formula_unit": 1.0, "band_gap_with_spin_orbit_eV": 2.09, "dimensions_of_bonding": 3, "is_polar": false, "nearest_neighbours_Å": {"Li–Cl": 2.62, "Ce–Cl": 2.76, "Fr–Cl": 3.8}, "neighbours": {"Fr": "12 Cl at 3.80 Å [FrCl₁₂ cuboctahedron]", "Li": "6 Cl at 2.62 Å [LiCl₆ octahedron]", "Ce": "6 Cl at 2.76 Å [CeCl₆ octahedron]", "Cl": "1 Li at 2.62 Å, 1 Ce at 2.76 Å and 4 Fr at 3.80 Å"}, "lowest_mixture_of_other_formulas": [{"formula": "Fr2CeCl5", "space_group": "Pnma", "share_of_atoms": 0.8, "formation_energy_eV_per_atom": -2.501, "structure_is_by_analogy": true}, {"formula": "LiCl", "space_group": "Fm-3m", "share_of_atoms": 0.2, "formation_energy_eV_per_atom": -2.059, "structure_is_from": "the Materials Project"}], "energy_above_that_mixture_meV_per_atom": -9}, "structure": {"cell": {"a": 10.753}, "sites": [["Fr", "8c", 0.25, 0.25, 0.25], ["Li", "4a", 0, 0, 0], ["Ce", "4b", 0.5, 0.5, 0.5], ["Cl", "24e", 0.2438, 0, 0]], "relaxed_in": "r²SCAN+U (U = 1 eV on Ce)", "before_relaxation": {"source": "a guess, made by putting other elements into another crystal's structure, with its cell estimated from like compounds, by learned potentials and a fit to DFT's volumes", "space_group": "Fm-3m", "cell": {"a": 10.771}, "sites": [["Fr", "8c", 0.25, 0.25, 0.25], ["Li", "4a", 0, 0, 0], ["Ce", "4b", 0.5, 0.5, 0.5], ["Cl", "24e", 0.2424, 0, 0]]}}, "notes_on_the_results": {"notes": ["Through its 6 Cl, Li shares corners with 6 Ce. Through its 6 Cl, Ce shares corners with 6 Li. That count leaves out Fr.", "The relaxed crystal is itself among the listed phases, one built by analogy with a form of Cs₂LiNdCl₆.", "The magnetic order is undecided, since the lowest states are too close to rank with confidence. The spins lie 7.6 Å or more apart and hardly couple, so they would be paramagnetic at all but the lowest temperatures.", "Occupations of the f shells' natural orbitals, out of 1 for each spin, with U = 1 eV on Ce: Ce, majority 1.00, 0.03 × 3, 0.01 × 3 and minority 0.02 × 3, 0.01 × 3, 0.00.", "The band gap is direct, at L. Both edges of the gap belong to the majority spin. The valence bands are as high at W, to within 0.01 eV."]}, "run_times": {"relaxation_and_ground_state": ["The learned potential PET-MAD, first guess at the structure, which DFT may not use (10 atoms): 10 s on 4 vCPUs (Intel Xeon).", "r²SCAN+U single point, 11 runs: from 9 s (10 atoms, 16 k-points, spin-polarised, light settings) to 53 s (20 atoms, 16 k-points, spin-polarised, light settings) on 4 vCPUs, summing to 4.6 min.", "r²SCAN+U single point (20 atoms, 64 k-points, spin-polarised): 18 s on 16 vCPUs (AMD EPYC).", "r²SCAN+U search for the lowest filling of the orbitals, 2 runs (10 atoms, 2×2×2 k-mesh, spin-polarised, light settings): 8 to 24 s each on 4 vCPUs.", "r²SCAN+U relaxation (10 atoms, 3×3×3 k-mesh, spin-polarised, 5 steps): 40 s on 4 vCPUs (Intel Xeon).", "r²SCAN+U single point with band energies, 3 runs (10 atoms, spin-polarised): from 14 s (3×3×3 k-mesh, bands at 12 k-points) to 24 s (128 k-points, bands at 20 k-points) on 4 vCPUs (AMD EPYC), summing to 59 s.", "r²SCAN+U+SOC single point with band energies (10 atoms, 3×3×3 k-mesh, bands at 12 k-points): 45 s on 16 vCPUs (AMD EPYC).", "Together these used 45 vCPU-minutes."]}}